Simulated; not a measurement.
{"formula": "Co2MnAl", "space_group": "Fm-3m", "property": "phonon spectrum", "method": {"name": "harmonic phonons by finite displacements in r²SCAN", "program": "The DFT code for the forces and phonopy 4.13 for the interpolation, with our own scripts for the force constants and sums", "known_error": "In our tests on crystals that r²SCAN makes magnetic metals, the highest optical frequency at Γ, without any longitudinal shift, was typically 4% from the measured one and at worst 19% (12 crystals), but it gave a stable ferromagnet (hcp Co) a large imaginary mode in two programs."}, "notes": ["The force constants are from frozen waves at 6 distinct wavevectors, on a superlattice that is at least 11 Å across.", "The electrons are smeared by 0.15 eV, which weakens any anomaly that comes from the Fermi surface.", "The sums over the modes are given whether or not the crystal survives to each temperature, and leave out anharmonicity, thermal expansion, the electrons' part and the spins' part.", "The k-points can move a metal's low modes far: in our tests a denser mesh raised one by half in one metal, and made a large imaginary one real in another.", "An instability that the Fermi surface causes between the calculated wavevectors could be missed, as could a weak one to a uniform strain.", "The Debye temperature is that of a Debye spectrum with the same mean frequency, and can lie far from the usual one, which rests on the sound waves.", "The dispersion's lines are in the reciprocal axes of the conventional cell, and run from Γ up to the wave that doubles the primitive cell. A point with * is interpolated, which is least sure for the lowest branches, and can make a real mode imaginary.", "The remaining notes are on the crystal's structure and ground state.", "r²SCAN puts the magnetic metals Cr, Fe and Co too low in energy beside many of their compounds, so one that has been made can seem unstable, most of all where that element is among its competing phases.", "r²SCAN can give a metal moments that are too large, or that the real one lacks, and can choose the wrong order."], "values": {"has_imaginary_modes": false, "highest_frequency_cm-1": 377, "optical_frequencies_at_gamma_cm-1": [245, 245, 245, 274, 274, 274, 357, 357, 357], "frequencies_at_zone_boundary_cm-1": {"X": [166, 166, 226, 228, 228, 237, 238, 253, 253, 369, 377, 377], "L": [169, 169, 181, 181, 231, 233, 275, 282, 282, 345, 363, 363]}, "dispersion_cm-1": {"(ζ, 0, 0)": {"ζ = 0": [0, 0, 0, 245, 245, 245, 274, 274, 274, 357, 357, 357], "ζ = 1/4*": [70, 70, 93, 229, 229, 243, 272, 279, 279, 357, 360, 360], "ζ = 1/2": [136, 136, 167, 201, 201, 240, 261, 281, 281, 361, 367, 367], "ζ = 3/4*": [175, 175, 194, 194, 212, 238, 245, 270, 270, 366, 374, 374], "ζ = 1": [166, 166, 226, 228, 228, 237, 238, 253, 253, 369, 377, 377]}, "(ζ, ζ, 0)": {"ζ = 0": [0, 0, 0, 245, 245, 245, 274, 274, 274, 357, 357, 357], "ζ = 1/4*": [68, 96, 143, 218, 221, 242, 273, 281, 281, 358, 361, 361], "ζ = 1/2": [120, 172, 186, 205, 230, 237, 266, 275, 280, 359, 363, 366], "ζ = 3/4*": [153, 192, 207, 212, 225, 230, 253, 257, 280, 363, 366, 370], "ζ = 1": [166, 166, 226, 228, 228, 237, 238, 253, 253, 369, 377, 377]}, "(ζ, ζ, ζ)": {"ζ = 0": [0, 0, 0, 245, 245, 245, 274, 274, 274, 357, 357, 357], "ζ = 1/8*": [50, 50, 94, 230, 240, 240, 276, 276, 279, 358, 358, 359], "ζ = 1/4*": [97, 97, 172, 213, 225, 225, 279, 279, 281, 360, 360, 360], "ζ = 3/8*": [138, 138, 204, 204, 215, 224, 277, 281, 281, 353, 362, 362], "ζ = 1/2": [169, 169, 181, 181, 231, 233, 275, 282, 282, 345, 363, 363]}}, "density_of_states": {"bin_width_cm-1": 20, "percent_of_modes": [0, 0, 0, 0, 1, 1, 2, 4, 7, 8, 11, 14, 5, 14, 7, 0, 0, 5, 20]}, "mean_frequency_cm-1": 255, "mean_frequency_by_element_cm-1": {"Co": 222, "Mn": 246, "Al": 327}, "debye_temperature_of_the_mean_frequency_K": 488, "widest_gap_cm-1": 54, "branch_groups": [{"branches": 9, "range_cm-1": [0, 291], "kinetic_energy_percent": {"Co": 61, "Mn": 32}}, {"branches": 3, "range_cm-1": [345, 377], "kinetic_energy_percent": {"Al": 78, "Co": 17}}], "zero_point_energy_meV_per_atom": 47.3, "vibrational_free_energy_meV_per_atom": {"50 K": 47, "100 K": 46, "200 K": 36, "298 K": 17, "600 K": -82, "1000 K": -271}, "vibrational_entropy_J_per_K_mol_atoms": {"50 K": 0.6, "100 K": 4.4, "200 K": 14.5, "298 K": 22.7, "600 K": 38.9, "1000 K": 51.4}, "isochoric_heat_capacity_J_per_K_mol_atoms": {"50 K": 2.1, "100 K": 9.8, "200 K": 18.8, "298 K": 21.9, "600 K": 24.1, "1000 K": 24.6}, "isochoric_specific_heat_at_298_K_J_per_g_K": 0.438, "mean_on_site_force_constant_N_per_m": {"Co": 185, "Mn": 207, "Al": 178}, "rms_displacement_along_one_axis_at_298_K_Å": {"Co": 0.06, "Mn": 0.057, "Al": 0.064}, "rms_displacement_along_one_axis_at_0_K_Å": {"Co": 0.038, "Mn": 0.037, "Al": 0.046}}, "structure": {"cell": {"a": 5.661}, "sites": [["Co", "8c", 0.25, 0.25, 0.25], ["Mn", "4a", 0, 0, 0], ["Al", "4b", 0.5, 0.5, 0.5]], "relaxed_in": "r²SCAN", "starting_structure": "a calculated one from the Materials Project"}, "ground_state": {"method": "r²SCAN", "program": "dft", "energy_above_hull_meV_per_atom": 8, "magnetic_order": "ferromagnetic"}, "notes_on_the_results": {"notes": ["The zone's boundary is listed only where a wave doubles the cell. The softest mode there has 69% of its kinetic energy on Co, 17% on Mn and 14% on Al, and moves the atoms mostly across the wavevector.", "The forces are those of its calculated ferromagnetic order at 0 K."]}, "run_times": {"this_property": ["r²SCAN single point (4 atoms, 3,456 k-points, spin-polarised): 18 s on 4 vCPUs (AMD EPYC).", "r²SCAN single point, 11 runs (spin-polarised): from 62 s (4 atoms, 3,456 k-points) to 5.2 min (16 atoms, 864 k-points) on 16 vCPUs (AMD EPYC), summing to 32 min.", "phonopy, phonon spectrum and thermal properties from given force constants (4 atoms): 2 s on 4 vCPUs (AMD EPYC).", "phonopy, phonon density of states from given force constants (4 atoms): 2 s on 4 vCPUs (AMD EPYC).", "phonopy, phonon dispersion from given force constants (4 atoms): 2 s on 4 vCPUs (AMD EPYC).", "Together these used 8.5 vCPU-hours."]}}